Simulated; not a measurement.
{"formula": "MoF4", "space_group": "P1", "property": "electric field gradients and quadrupole couplings", "method": {"name": "r²SCAN+U+rVV10 (U = 2.7 eV on Mo)", "program": "dft", "known_error": "In our tests on 74 crystals, none a known magnet or with a U, 83 quadrupole couplings lay typically 10% from the measured ones, but small ones can be far off, and in four salts with nearly degenerate d orbitals Fe's Mössbauer splittings were mostly 1.6 to 3 times too large."}, "notes": ["The gradients are for atoms at rest. Vzz is the tensor's principal value of largest size. A coupling is the size of eQVzz/h, for the isotope's tabulated quadrupole moment Q (Stone, IAEA, INDC(NDS)-0833, 2021). A site's number counts its element's sites in the structure's order.", "The gradients are those of the magnetic state, whose order, uneven filling of the orbitals or slight distortion can give a site a gradient or an asymmetry that the structure's symmetry forbids. Where it makes a site's atoms differ, the largest is given. An NQR line leaves out the hyperfine field of that order, which would split it.", "The remaining notes are on the crystal's structure and ground state.", "r²SCAN+U+rVV10 can choose the wrong magnetic order, or give one to a crystal that really has none."], "caution": "Some of these results are doubtful; see the notes after them.", "values": {"sites": {"Mo1": {"Vzz_1e21_V_per_m2": 8.7, "asymmetry": 0.82, "Vzz_axis": "along b", "isotope": "95Mo", "quadrupole_coupling_size_MHz": 4.63, "highest_NQR_line_MHz": 1.26}, "Mo2": {"Vzz_1e21_V_per_m2": 8.96, "asymmetry": 0.85, "Vzz_axis": "along b", "isotope": "95Mo", "quadrupole_coupling_size_MHz": 4.77, "highest_NQR_line_MHz": 1.29}, "F1": {"Vzz_1e21_V_per_m2": 9.63, "asymmetry": 0.76}, "F2": {"Vzz_1e21_V_per_m2": 9.6, "asymmetry": 0.77}, "F3": {"Vzz_1e21_V_per_m2": 10.8, "asymmetry": 0.85}, "F4": {"Vzz_1e21_V_per_m2": 10.8, "asymmetry": 0.85}, "F5": {"Vzz_1e21_V_per_m2": 10.4, "asymmetry": 0.68}, "F6": {"Vzz_1e21_V_per_m2": 10.4, "asymmetry": 0.61}, "F7": {"Vzz_1e21_V_per_m2": 13.2, "asymmetry": 0.46}, "F8": {"Vzz_1e21_V_per_m2": 13.2, "asymmetry": 0.46}}}, "structure": {"cell": {"a": 4.915, "b": 5.225, "c": 5.574, "alpha": 117.47, "beta": 102.42, "gamma": 90.01}, "sites": [["Mo", "1a", 0, 0, 0], ["Mo", "1a", 0.4451, 0.5024, 0.0048], ["F", "1a", 0.1661, 0.6352, 0.7659], ["F", "1a", 0.1656, 0.136, 0.7656], ["F", "1a", 0.2741, 0.3773, 0.2508], ["F", "1a", 0.287, 0.8777, 0.251], ["F", "1a", 0.6153, 0.3559, 0.7105], ["F", "1a", 0.6915, 0.8492, 0.6977], ["F", "1a", 0.7554, 0.3244, 0.1664], ["F", "1a", 0.7676, 0.8293, 0.1669]], "relaxed_in": "r²SCAN+U+rVV10 (U = 2.7 eV on Mo)", "starting_structure": "a calculated one from the Materials Project"}, "ground_state": {"method": "r²SCAN+U+rVV10", "program": "dft", "energy_above_hull_meV_per_atom": 22, "magnetic_order": "antiferromagnetic"}, "notes_on_the_results": {"notes": ["By Löwdin's projections, Mo1's d orbitals hold 3.75 electrons, and dxy + dx²−y² − (dxz + dyz)/2 − dz² is +0.13, with z along the axis of Vzz; Mo2's d orbitals hold 3.75 electrons, and dxy + dx²−y² − (dxz + dyz)/2 − dz² is +0.15, with z along the axis of Vzz. These counts move charge from anions to cations, so they compare only between sites with like neighbours, and to about 0.03 electron. A positive imbalance makes Vzz more positive, but uneven p orbitals, which aren't counted, often outweigh it.", "Where the asymmetry is near 1, Vzz's sign and axis say little.", "The remaining notes are on the crystal's structure and ground state.", "The crystal's relaxation moved far from the starting structure.", "The crystal's structure is within 0.1 Å of space group Cm.", "Another structure of this formula, one built by analogy with a form of CrF₄, in space group C2/c, lies 8 meV per atom below the crystal.", "The electrons with a U may settle in several states, and this is the lowest that a search found in this cell.", "A U works against bonds between atoms of Mo or W, and favours moments in their place. In this crystal, atoms of Mo or W have moments, and their polyhedra share edges or faces. Not all such neighbours really bond. But if these do, their moments, their couplings and the gap may be false, and a form with shorter bonds may be more stable.", "The gap in r²SCAN+U+rVV10 may be too narrow, but a U on Mo or W can also open a gap in a crystal that is really a metal."]}, "run_times": {"this_property": ["r²SCAN+U+rVV10 single point with electric field gradients (20 atoms, 192 k-points, spin-polarised): 71 s on 16 vCPUs (AMD EPYC).", "r²SCAN+U+rVV10 single point (20 atoms, 192 k-points, spin-polarised): 91 s on 16 vCPUs (AMD EPYC).", "Together these used 43 vCPU-minutes."]}}